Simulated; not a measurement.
{"formula": "NH6AsO4", "space_group": "I-42d", "property": "the elastic constants, and the bulk, shear and Young's moduli", "method": {"name": "small strains, starting from the crystal as relaxed in RPBE", "program": "our DFT code", "run_in": "RPBE", "as_run": ["Our DFT code strained the relaxed crystal, in RPBE."], "in_general": "The cell is strained slightly along each independent direction, its atoms are relaxed, and the elastic constants are read from the stresses, in the ground state's own method and magnetic order. The moduli are Hill's means for a dense polycrystal at 0 K. They say how a perfect crystal gives at first, and nothing of when it yields or breaks. Our DFT code, VASP or ABINIT gives the forces and stresses, and our own scripts fit the constants to them. Outside our DFT code they also relax the atoms, and they correct VASP's stress for its cutoff.", "caveats": ["In the real crystal, the H of each of the shortest hydrogen bonds lies in one of two places at random. Here it lies midway between them."]}, "notes": ["Our DFT code strained the relaxed crystal, in RPBE."], "caution": "Some of these results are doubtful; see the notes after them.", "values": {"bulk_modulus_in_GPa": null, "shear_modulus_in_GPa": null, "Young's_modulus_in_GPa": null}, "structure": {"cell": {"a": 7.591, "c": 8.89}, "sites": [["N", "4a", 0, 0, 0], ["H", "8d", 0.3464, 0.25, 0.125], ["H", "16e", 0.0197, 0.6112, 0.3164], ["As", "4b", 0, 0, 0.5], ["O", "16e", 0.0912, 0.6646, 0.8587]], "relaxed_in": "RPBE", "starting_structure": "a calculated one from the Materials Project"}, "notes_on_the_results": {"notes": ["Stiffness: a strain of about 1% moves atoms by up to 0.31 Å, and that cell ends about 11 meV per atom below the relaxed crystal. So the crystal is unstable, or only a small barrier keeps it from a lower structure, and there are no reliable elastic constants. Atoms of the site H1 move furthest, one of them roughly along b, under the strain ε₃ = +1%, ε₆ = −1.5% (x along a and y in the plane of a and b).", "A linear fit to the stresses all the same gives, in GPa, C₁₁ = 50.8, C₁₂ = 22.5, C₁₃ = 23.4, C₃₃ = 17.1, C₄₄ = 2.9, C₆₆ = 19.6 (atoms relaxed under strains of about 1%, x along a and y in the plane of a and b). Hill's mean of those gives a bulk modulus of 20.1 GPa and a shear modulus of 5.5 GPa. These numbers may be far off, and don't count as results.", "That fit includes the lower structure's stress, so its numbers aren't this crystal's."]}, "run_times": {"this_calculation": ["Our DFT code, RPBE relaxation in a fixed cell for the elastic constants, 4 runs (24 atoms, 72 k-points): from 46 s (19 steps) to 64 s (18 steps) on 16 vCPUs (AMD EPYC), summing to 3.7 min."]}}